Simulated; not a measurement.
{"formula": "ScAu", "space_group": "Cmcm", "property": "Bader charges", "method": {"name": "r²SCAN, with Bader's analysis of the density", "program": "our DFT code", "known_error": "In our tests on over 100 crystals, our DFT code's and VASP's mean charges of an element differed by 0.01 e in the median, and by about 0.3 e at most, in perchlorates, where our DFT code's match a calculation with all the electrons."}, "notes": ["A Bader charge is not an oxidation state: in a salt it's usually smaller, and in an alloy it also counts how the atoms share the space.", "Our own script averages the atoms' charges, and gives any maximum of the density on a bond between two like atoms of a non-metal or metalloid to those atoms.", "Electrons between the atoms, as in an electride, count as an atom's unless the density has a maximum there.", "The values leave out spin–orbit coupling."], "structure": {"cell": {"a": 3.39, "b": 10.491, "c": 4.489}, "sites": [["Sc", "4c", 0, 0.1422, 0.25], ["Au", "4c", 0, 0.4114, 0.25]], "relaxed_in": "r²SCAN", "starting_structure": "a calculated one from the Alexandria database"}, "values": {"mean_charges_e": {"Sc": 1.65, "Au": -1.65}, "mean_basin_volumes_Å3": {"Sc": 11.3, "Au": 28.6}}, "ground_state": {"method": "r²SCAN", "program": "our DFT code", "energy_above_hull_meV_per_atom": 0, "magnetic_order": "none"}, "run_times": {"this_property": ["Our DFT code, r²SCAN single point with Bader charges (4 atoms, 2,700 k-points): 33 s on 4 vCPUs (Intel Xeon)."]}}